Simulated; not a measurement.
{"formula": "C9H12N2O7S", "space_group": "P-1", "property": "Bader charges", "method": {"name": "r²SCAN+rVV10, with Bader's analysis of the density", "program": "our DFT code", "known_error": "In our tests on over 100 crystals, our DFT code's and VASP's mean charges of an element differed by 0.01 e in the median, and by about 0.3 e at most, in perchlorates, where our DFT code's match a calculation with all the electrons."}, "notes": ["Sites are numbered by element in the order of the structure's list, and are given only where an element's atoms differ by 0.05 e or more.", "A Bader charge is not an oxidation state: in a salt it's usually smaller, and in an alloy it also counts how the atoms share the space.", "Our own script averages the atoms' charges, and gives any maximum of the density on a bond between two like atoms of a non-metal or metalloid to those atoms.", "The remaining notes are on the crystal's structure and ground state.", "In a crystal of molecules, the gap in r²SCAN+rVV10 was typically 35 to 45% narrower than by G₀W₀ in our tests."], "values": {"mean_charges_e": {"C": 0.43, "H": 0.37, "O": -1.31, "N": -1.25, "S": 3.39}, "charges_of_unlike_sites_e": {"C1": 0.01, "C2": -0.03, "C3": 0.6, "C4": -0.19, "C5": 0.01, "C6": 0.01, "C7": 1.63, "C8": 0.27, "C9": 1.58, "H1": 0.1, "H2": 0.1, "H3": 0.65, "H4": 0.53, "H5": 0.49, "H6": 0.51, "H7": 0.13, "H8": 0.12, "H9": 0.52, "H10": 0.48, "H11": 0.11, "H12": 0.65, "O1": -1.22, "O2": -1.41, "O3": -1.41, "O4": -1.24, "O5": -1.42, "O6": -1.26, "O7": -1.21, "N1": -1.16, "N2": -1.35}, "mean_basin_volumes_Å3": {"C": 8.8, "H": 3.8, "O": 17.3, "N": 14.8, "S": 5.2}}, "structure": {"cell": {"a": 7.983, "b": 8.431, "c": 9.442, "alpha": 66.08, "beta": 83.91, "gamma": 78.08}, "sites": [["C", "2i", -0.0075, 0.2436, 0.0911], ["C", "2i", 0.0439, 0.8898, 0.7714], ["C", "2i", 0.0924, 0.7214, 0.0437], ["C", "2i", 0.1632, 0.9928, 0.7671], ["C", "2i", 0.2066, 0.8299, 0.0409], ["C", "2i", 0.2397, 0.9661, 0.9014], ["C", "2i", 0.2942, 0.7934, 0.1826], ["C", "2i", 0.3533, 0.6456, 0.6228], ["C", "2i", 0.4206, 0.5861, 0.7833], ["H", "2i", 0.0213, 0.0859, 0.3328], ["H", "2i", 0.0838, 0.325, 0.0854], ["H", "2i", 0.135, 0.579, 0.2545], ["H", "2i", 0.1277, 0.6153, 0.5479], ["H", "2i", 0.1557, 0.5146, 0.7383], ["H", "2i", 0.2692, 0.4282, 0.6233], ["H", "2i", 0.3036, 0.7871, 0.5744], ["H", "2i", 0.3285, 0.0474, 0.9006], ["H", "2i", 0.4145, 0.3695, 0.095], ["H", "2i", 0.416, 0.2361, 0.2963], ["H", "2i", 0.4561, 0.62, 0.5456], ["H", "2i", 0.456, 0.8695, 0.2644], ["O", "2i", 0.0617, 0.5848, 0.173], ["O", "2i", 0.0709, 0.2992, 0.5433], ["O", "2i", 0.264, 0.072, 0.4783], ["O", "2i", 0.2847, 0.6611, 0.3025], ["O", "2i", 0.3641, 0.217, 0.6225], ["O", "2i", 0.3632, 0.466, 0.8922], ["O", "2i", 0.3849, 0.9124, 0.1719], ["N", "2i", 0.2178, 0.5468, 0.6323], ["N", "2i", 0.4609, 0.3315, 0.2032], ["S", "2i", 0.2181, 0.1553, 0.5889]], "relaxed_in": "r²SCAN+rVV10", "starting_structure": "a measured one from the Crystallography Open Database"}, "ground_state": {"method": "r²SCAN+rVV10", "program": "our DFT code", "energy_above_hull_meV_per_atom": 153, "magnetic_order": "none"}, "notes_on_the_results": {"notes": ["The remaining notes are on the crystal's structure and ground state.", "Its volume ends 6% smaller than in the measured structure from which it began. The calculation leaves out thermal and zero-point expansion."]}, "run_times": {"this_property": ["Our DFT code, r²SCAN+rVV10 single point with Bader charges (62 atoms, 80 k-points): 43 s on 16 vCPUs (Intel Xeon)."]}}